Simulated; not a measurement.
{"formula": "LaY3B24", "space_group": "P4/mmm", "property": "relaxed structure and formation energy", "method": {"name": "r²SCAN", "program": "dft", "known_error": "On alloys and other crystals with few anions or none in our tests, it missed measured formation enthalpies by 0.05 eV per atom and volumes by 1.5% on average. Its competing phases and elements may have used any of our builds. Put on one zero, their energies agreed within 0.13 meV per atom in nine of ten, but about one magnetic run in fifty ended in another state."}, "notes": ["A learned potential took the relaxation's first steps, and DFT finished it. No distortion of lower symmetry was looked for, except any that an order of spins or orbitals brings, so the crystal may be unstable against one.", "The hull is built from a list of measured and predicted phases of these elements, in the same method. Most of those were relaxed by a learned potential and then loosely by DFT, which in a few left the potential's cell as it was.", "In our tests the cohesive energies of 22 transition metals missed by 0.4 eV per atom on average, and a compound carries its elements' errors in proportion.", "The states at the Fermi level are averaged over about 0.1 eV.", "A label such as Y1 counts that element's sites, in the structure's order."], "structure": {"cell": {"a": 4.106, "c": 16.426}, "sites": [["La", "1a", 0, 0, 0], ["Y", "1b", 0, 0, 0.5], ["Y", "2g", 0, 0, 0.2469], ["B", "2h", 0.5, 0.5, 0.0507], ["B", "2h", 0.5, 0.5, 0.2017], ["B", "2h", 0.5, 0.5, 0.3008], ["B", "2h", 0.5, 0.5, 0.4504], ["B", "8t", 0.1991, 0.5, 0.3756], ["B", "8t", 0.1992, 0.5, 0.1269]], "relaxed_in": "r²SCAN", "before_relaxation": {"source": "a guess, made by putting other elements into another crystal's structure, and relaxing or resizing it with learned potentials", "space_group": "P4/mmm", "cell": {"a": 4.096, "c": 16.405}, "sites": [["La", "1a", 0, 0, 0], ["Y", "1b", 0, 0, 0.5], ["Y", "2g", 0, 0, 0.2518], ["B", "2h", 0.5, 0.5, 0.0517], ["B", "2h", 0.5, 0.5, 0.2024], ["B", "2h", 0.5, 0.5, 0.3012], ["B", "2h", 0.5, 0.5, 0.4506], ["B", "8t", 0.199, 0.5, 0.3759], ["B", "8t", 0.1997, 0.5, 0.1282]]}}, "values": {"formation_energy_eV_per_atom": -0.504, "energy_above_hull_meV_per_atom": 10, "cohesive_energy_eV_per_atom": 6.39, "band_gap_eV": 0.0, "states_at_fermi_level_per_eV_per_atom": 0.12, "unenhanced_sommerfeld_coefficient_mJ_per_K2_per_mol_of_atoms": 0.27, "density_g_per_cm3": 3.99, "volume_Å3_per_atom": 9.89, "magnetic_order": "none", "dimensions_of_bonding": 3, "is_polar": false, "nearest_neighbours_Å": {"B–B": 1.63, "Y–B": 2.96, "La–B": 3.02}, "neighbours": {"La": "24 B (8 at 3.02 and 16 at 3.04 Å)", "Y1 and Y2": "24 B at 2.96 to 3.06 Å", "B1": "5 B (1 at 1.67 and 4 at 1.76 Å) and 4 La at 3.02 Å", "B2, B3, B4 and B5": "5 B at 1.63 to 1.75 Å and 4 Y at 3.00 to 3.06 Å", "B6": "5 B at 1.64 to 1.76 Å, 2 Y at 2.96 Å and 2 La at 3.04 Å"}, "lowest_mixture_of_other_formulas": [{"formula": "YB4", "space_group": "P4/mbm", "share_of_atoms": 0.402, "formation_energy_eV_per_atom": -0.66, "structure_is_from": "the Materials Project"}, {"formula": "YB12", "space_group": "Fm-3m", "share_of_atoms": 0.348, "formation_energy_eV_per_atom": -0.265, "structure_is_from": "the Materials Project"}, {"formula": "LaB6", "space_group": "Pm-3m", "share_of_atoms": 0.25, "formation_energy_eV_per_atom": -0.628, "structure_is_from": "the Materials Project"}], "energy_above_that_mixture_meV_per_atom": 10}, "notes_on_the_results": {"notes": ["The formation energy is relative to double hcp La, hcp Y (ferromagnetic in r²SCAN, unlike the real metal; the moments lower that metal by about 40 meV per Y atom) and α-rhombohedral B.", "Another structure of this formula, one built by analogy with a form of LaCe₃B₂₄, in space group Pmmm, lies 1 meV per atom above the crystal, which counts as a tie, and has nearly the same volume.", "The relaxed crystal is itself among the listed phases, one built by analogy with a form of LaCe₃B₂₄.", "No moments survive from a start with parallel spins."]}, "run_times": {"relaxation_and_ground_state": ["The learned potential PET-MAD, first guess at the structure, which DFT may not use (28 atoms): 12 s on 4 vCPUs (Intel Xeon).", "r²SCAN single point, 2 runs (28 atoms): 13 s (144 k-points, light settings) and 14 s (32 k-points, spin-polarised) on 4 vCPUs (AMD EPYC).", "r²SCAN single point, 2 runs (28 atoms): 8 s (144 k-points, spin-polarised, light settings) and 9 s (324 k-points) on 16 vCPUs (AMD EPYC).", "r²SCAN relaxation (28 atoms, 243 k-points, 6 steps): 11 s on 16 vCPUs (AMD EPYC).", "r²SCAN single point with band energies (28 atoms, 196 k-points, bands at 103 k-points): 13 s on 16 vCPUs (AMD EPYC).", "Together these used 14 vCPU-minutes."]}}